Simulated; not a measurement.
{"formula": "C9H12OS5", "space_group": "P-1", "property": "Bader charges", "method": {"name": "r²SCAN+rVV10, with Bader's analysis of the density", "program": "our DFT code", "known_error": "In our tests on over 100 crystals, our DFT code's and VASP's mean charges of an element differed by 0.01 e in the median, and by about 0.3 e at most, in perchlorates, where our DFT code's match a calculation with all the electrons."}, "notes": ["Sites are numbered by element in the order of the structure's list, and are given only where an element's atoms differ by 0.05 e or more.", "A Bader charge is not an oxidation state: in a salt it's usually smaller, and in an alloy it also counts how the atoms share the space.", "Our own script averages the atoms' charges, and gives any maximum of the density on a bond between two like atoms of a non-metal or metalloid to those atoms.", "The remaining notes are on the crystal's structure and ground state.", "In a crystal of molecules, the gap in r²SCAN+rVV10 was typically 35 to 45% narrower than by G₀W₀ in our tests."], "values": {"mean_charges_e": {"C": -0.03, "H": 0.06, "O": -1.13, "S": 0.14}, "charges_of_unlike_sites_e": {"C1": 0.52, "C2": -0.07, "C3": -0.11, "C4": -0.15, "C5": -0.09, "C6": 0.51, "C7": -0.69, "C8": -0.15, "C9": -0.05, "H1": 0.02, "H2": 0.02, "H3": 0.09, "H4": 0.06, "H5": 0.09, "H6": 0.07, "H7": 0.07, "H8": 0.03, "H9": 0.04, "H10": 0.08, "H11": 0.05, "H12": 0.08, "S1": -0.01, "S2": 0.31, "S3": -0.03, "S4": 0.14, "S5": 0.31}, "mean_basin_volumes_Å3": {"C": 8.8, "H": 6.1, "O": 13.4, "S": 25.5}}, "structure": {"cell": {"a": 8.248, "b": 8.619, "c": 9.791, "alpha": 98.38, "beta": 106.61, "gamma": 113.12}, "sites": [["C", "2i", 0.017, 0.3284, 0.1303], ["C", "2i", 0.1125, 0.9875, 0.3073], ["C", "2i", 0.1806, 0.7677, 0.871], ["C", "2i", 0.2136, 0.8801, 0.3457], ["C", "2i", 0.2248, 0.3266, 0.8599], ["C", "2i", 0.2218, 0.3064, 0.0103], ["C", "2i", 0.3308, 0.6878, 0.4917], ["C", "2i", 0.341, 0.8608, 0.2925], ["C", "2i", 0.4072, 0.9381, 0.1802], ["H", "2i", 0.051, 0.4645, 0.1274], ["H", "2i", 0.1194, 0.335, 0.2349], ["H", "2i", 0.1229, 0.0235, 0.2069], ["H", "2i", 0.1487, 0.4007, 0.8211], ["H", "2i", 0.1731, 0.1082, 0.3992], ["H", "2i", 0.188, 0.7006, 0.7707], ["H", "2i", 0.2133, 0.9032, 0.8696], ["H", "2i", 0.2853, 0.2212, 0.0447], ["H", "2i", 0.3074, 0.4374, 0.092], ["H", "2i", 0.3349, 1.0133, 0.1387], ["H", "2i", 0.3719, 0.4018, 0.8703], ["H", "2i", 0.4403, 0.9725, 0.7689], ["O", "2i", 0.0318, 0.2359, 0.006], ["S", "2i", 0.1358, 0.1246, 0.7143], ["S", "2i", 0.1671, 0.7692, 0.4763], ["S", "2i", 0.3747, 0.7737, 0.0204], ["S", "2i", 0.3699, 0.5762, 0.6104], ["S", "2i", 0.4442, 0.7354, 0.3683]], "relaxed_in": "r²SCAN+rVV10", "starting_structure": "a measured one from the Crystallography Open Database"}, "ground_state": {"method": "r²SCAN+rVV10", "program": "our DFT code", "energy_above_hull_meV_per_atom": 168, "magnetic_order": "none"}, "notes_on_the_results": {"notes": ["The remaining notes are on the crystal's structure and ground state.", "Its volume ends 6% smaller than in the measured structure from which it began. The calculation leaves out thermal and zero-point expansion."]}, "run_times": {"this_property": ["Our DFT code, r²SCAN+rVV10 single point with Bader charges (54 atoms, 72 k-points): 33 s on 16 vCPUs (AMD EPYC)."]}}